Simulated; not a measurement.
{"material": "amorphous Si₀.₈Nb₀.₂O₁.₈N₀.₂ on GaN", "family": "amorphous insulators on GaN and silicon carbide", "design": {"channel": "GaN", "host": "Si", "guest": "Nb", "share": 0.2, "nitrogen": 0.1}, "what": "one periodic stack of amorphous Si₀.₈Nb₀.₂O₁.₈N₀.₂ and GaN(0001), with two interfaces", "formula": "Ga120Nb8H18N130O78Si32", "method": "Quenched from the melt with the learned potential PET-MAD, and partly relaxed in r²SCAN with the channel's inner planes held. The barriers use this stack's line-up, HSE06 edges for the channel, and dielectric-dependent PBE0 edges for the vibrating glass. The channel is two mirrored halves, whose backs are capped with hydrogen and face each other across a gap.", "check_against_measurements": {"summary": "Barriers for holes were compared with 18 photoemission values from three groups, mostly of simple oxides on GaN. A change of insulator within one group's values was 0.63 eV off, against 1.03 eV for predicting no change, but among the metal oxides alone it was hardly better than predicting no change. Barriers for electrons failed the same check (1.6 eV off, no better than no change), and oxynitrides, the interface's own dipole and the other properties are unchecked.", "properties": {"barrier for holes": {"bar": "missed, with an error in a change of 0.63 eV, where 0.5 was allowed and predicting no change gives 1.03", "least_change_taken_as_resolved": "0.65 eV"}}, "failed": {"barrier for electrons": "an error in a change of 1.63 eV, against a bar of 0.50 and 1.60 for predicting no change"}}, "known_limit": "Against 12 measured cases on GaN and SiC, ten of this method's conduction edges were within about 0.8 eV, as often high as low. MgO's was about 3 eV too low, and that of an oxide of Al and Ti 1.5 eV too high. So a change in the barrier for electrons between insulators was no better than predicting none.", "caveats": ["By our own rule, a cell is partly crystallised if its cations' strongest Bragg peak is over half a perfect crystal's. Glassy ones have 0.15 to 0.4 of it, and some lie between.", "The hybrid's gaps of these glasses can miss those of real films by about 2 eV either way. Silica's is 9.9 eV against a measured 8.9 (Afanas'ev and Stesmans, 2000), and MgO's barriers on GaN are 2.3 eV for holes and 0.1 for electrons, against a measured 1.2 and 2.8 (Supardan and colleagues, 2019)."], "against_photoemission": "This very pair wasn't compared. In the check's SiO₂ on GaN, the barrier for holes is within 0.1 eV of the median of 2 series of measurements (whose values span 1.2 eV). Nitrogen moves the valence edge, and this design may miss by another amount.", "quench_ps": 13.8, "partly_crystallised": false, "strongest_bragg_peak_of_the_cations": 0.188, "barriers_ev": {"electrons": 1.321, "holes": 1.912}, "r2scan_gap_at_one_k_point_ev": 1.258, "largest_force_left_ev_angstrom": 0.123, "structure_from_learned_potential": {"lattice_angstrom": [[9.567, 5.524, 0.0], [-9.567, 5.524, 0.0], [0.0, 0.0, 46.619]], "sites_fractional": [["Ga", 0.0046, 0.5045, 0.5983], ["Ga", 0.1464, 0.821, 0.6036], ["Ga", 0.9987, 0.0037, 0.5936], ["Ga", 0.1628, 0.3311, 0.5998], ["Ga", 0.3379, 0.6626, 0.6055], ["Ga", 0.3319, 0.1705, 0.6053], ["Ga", 0.5042, 0.5004, 0.6008], ["Ga", 0.6715, 0.8293, 0.6019], ["Ga", 0.4968, 0.9918, 0.6077], ["Ga", 0.6674, 0.3375, 0.6025], ["Ga", 0.8499, 0.6718, 0.602], ["Ga", 0.8263, 0.1685, 0.6001], ["N", 0.1767, 0.6702, 0.5883], ["N", 0.3265, 0.995, 0.5937], ["N", 0.1687, 0.1679, 0.5873], ["N", 0.3321, 0.4965, 0.5885], ["N", 0.5026, 0.831, 0.5902], ["N", 0.4974, 0.3298, 0.5885], ["N", 0.6762, 0.6649, 0.5873], ["N", 0.8311, 0.004, 0.5879], ["N", 0.6554, 0.1622, 0.5895], ["N", 0.8342, 0.4973, 0.5867], ["N", 0.0006, 0.8428, 0.5842], ["N", 0.9965, 0.3321, 0.5865], ["Ga", 0.1695, 0.668, 0.5466], ["Ga", 0.3325, 0.9991, 0.5487], ["Ga", 0.1693, 0.1683, 0.5452], ["Ga", 0.3337, 0.5009, 0.5465], ["Ga", 0.4995, 0.8331, 0.5477], ["Ga", 0.4998, 0.3328, 0.5467], ["Ga", 0.6687, 0.6664, 0.5462], ["Ga", 0.8311, 1.0, 0.5452], ["Ga", 0.6633, 0.1658, 0.5471], ["Ga", 0.8327, 0.4996, 0.5457], ["Ga", 1.0, 0.8325, 0.544], ["Ga", 0.9994, 0.3332, 0.5453], ["N", 0.0, 0.5, 0.5324], ["N", 0.1667, 0.8333, 0.5324], ["N", 0.0, 0.0, 0.5324], ["N", 0.1667, 0.3333, 0.5324], ["N", 0.3333, 0.6667, 0.5324], ["N", 0.3333, 0.1667, 0.5324], ["N", 0.5, 0.5, 0.5324], ["N", 0.6667, 0.8333, 0.5324], ["N", 0.5, 0.0, 0.5324], ["N", 0.6667, 0.3333, 0.5324], ["N", 0.8333, 0.6667, 0.5324], ["N", 0.8333, 0.1667, 0.5324], ["Ga", 0.0, 0.5, 0.4904], ["Ga", 0.1667, 0.8333, 0.4904], ["Ga", 0.0, 0.0, 0.4904], ["Ga", 0.1667, 0.3333, 0.4904], ["Ga", 0.3333, 0.6667, 0.4904], ["Ga", 0.3333, 0.1667, 0.4904], ["Ga", 0.5, 0.5, 0.4904], ["Ga", 0.6667, 0.8333, 0.4904], ["Ga", 0.5, 0.0, 0.4904], ["Ga", 0.6667, 0.3333, 0.4904], ["Ga", 0.8333, 0.6667, 0.4904], ["Ga", 0.8333, 0.1667, 0.4904], ["N", 0.1667, 0.6667, 0.4767], ["N", 0.3333, 1.0, 0.4767], ["N", 0.1667, 0.1667, 0.4767], ["N", 0.3333, 0.5, 0.4767], ["N", 0.5, 0.8333, 0.4767], ["N", 0.5, 0.3333, 0.4767], ["N", 0.6667, 0.6667, 0.4767], ["N", 0.8333, 1.0, 0.4767], ["N", 0.6667, 0.1667, 0.4767], ["N", 0.8333, 0.5, 0.4767], ["N", 0.0, 0.8333, 0.4767], ["N", 1.0, 0.3333, 0.4767], ["Ga", 0.1667, 0.6667, 0.4347], ["Ga", 0.3333, 1.0, 0.4347], ["Ga", 0.1667, 0.1667, 0.4347], ["Ga", 0.3333, 0.5, 0.4347], ["Ga", 0.5, 0.8333, 0.4347], ["Ga", 0.5, 0.3333, 0.4347], ["Ga", 0.6667, 0.6667, 0.4347], ["Ga", 0.8333, 1.0, 0.4347], ["Ga", 0.6667, 0.1667, 0.4347], ["Ga", 0.8333, 0.5, 0.4347], ["Ga", 0.0, 0.8333, 0.4347], ["Ga", 1.0, 0.3333, 0.4347], ["N", 0.0, 0.5, 0.421], ["N", 0.1667, 0.8333, 0.421], ["N", 0.0, 0.0, 0.421], ["N", 0.1667, 0.3333, 0.421], ["N", 0.3333, 0.6667, 0.421], ["N", 0.3333, 0.1667, 0.421], ["N", 0.5, 0.5, 0.421], ["N", 0.6667, 0.8333, 0.421], ["N", 0.5, 0.0, 0.421], ["N", 0.6667, 0.3333, 0.421], ["N", 0.8333, 0.6667, 0.421], ["N", 0.8333, 0.1667, 0.421], ["Ga", 0.0, 0.5, 0.379], ["Ga", 0.1667, 0.8333, 0.379], ["Ga", 0.0, 0.0, 0.379], ["Ga", 0.1667, 0.3333, 0.379], ["Ga", 0.3333, 0.6667, 0.379], ["Ga", 0.3333, 0.1667, 0.379], ["Ga", 0.5, 0.5, 0.379], ["Ga", 0.6667, 0.8333, 0.379], ["Ga", 0.5, 0.0, 0.379], ["Ga", 0.6667, 0.3333, 0.379], ["Ga", 0.8333, 0.6667, 0.379], ["Ga", 0.8333, 0.1667, 0.379], ["N", 0.1667, 0.6667, 0.3653], ["N", 0.3333, 1.0, 0.3653], ["N", 0.1667, 0.1667, 0.3653], ["N", 0.3333, 0.5, 0.3653], ["N", 0.5, 0.8333, 0.3653], ["N", 0.5, 0.3333, 0.3653], ["N", 0.6667, 0.6667, 0.3653], ["N", 0.8333, 1.0, 0.3653], ["N", 0.6667, 0.1667, 0.3653], ["N", 0.8333, 0.5, 0.3653], ["N", 0.0, 0.8333, 0.3653], ["N", 1.0, 0.3333, 0.3653], ["H", 0.3333, 1.0, 0.3434], ["H", 0.1667, 0.1667, 0.3434], ["H", 0.3333, 0.5, 0.3434], ["H", 0.5, 0.8333, 0.3434], ["H", 0.6667, 0.6667, 0.3434], ["H", 0.6667, 0.1667, 0.3434], ["H", 0.8333, 0.5, 0.3434], ["H", 0.0, 0.8333, 0.3434], ["H", 1.0, 0.3333, 0.3434], ["Ga", 0.9927, 0.4939, 0.9977], ["Ga", 0.1662, 0.8308, 0.0056], ["Ga", 0.0018, 0.0025, 0.9976], ["Ga", 0.1653, 0.3392, 0.0011], ["Ga", 0.3456, 0.6664, 0.9967], ["Ga", 0.337, 0.1671, 0.9996], ["Ga", 0.4936, 0.4913, 0.0014], ["Ga", 0.6693, 0.8345, 0.9999], ["Ga", 0.498, 0.9953, 0.999], ["Ga", 0.6632, 0.3299, 0.0019], ["Ga", 0.8305, 0.6624, 0.9994], ["Ga", 0.8303, 0.1617, 0.0037], ["N", 0.1677, 0.6614, 0.0097], ["N", 0.3319, 0.9958, 0.0146], ["N", 0.1687, 0.1697, 0.0119], ["N", 0.3308, 0.5006, 0.015], ["N", 0.5012, 0.8319, 0.0147], ["N", 0.4982, 0.3295, 0.0155], ["N", 0.6643, 0.6631, 0.0128], ["N", 0.8379, 0.9976, 0.0145], ["N", 0.6618, 0.1617, 0.014], ["N", 0.8345, 0.4996, 0.0145], ["N", 0.9986, 0.8328, 0.0126], ["N", 0.9954, 0.3339, 0.0151], ["Ga", 0.1674, 0.6638, 0.0549], ["Ga", 0.335, 0.0008, 0.0563], ["Ga", 0.1671, 0.1671, 0.0547], ["Ga", 0.3331, 0.5007, 0.0559], ["Ga", 0.5, 0.8329, 0.0554], ["Ga", 0.4997, 0.333, 0.0563], ["Ga", 0.666, 0.6663, 0.0551], ["Ga", 0.834, 0.999, 0.0559], ["Ga", 0.6653, 0.1656, 0.0558], ["Ga", 0.8341, 0.5, 0.0557], ["Ga", 0.9983, 0.8335, 0.0556], ["Ga", 0.9998, 0.3342, 0.0562], ["N", 0.0, 0.5, 0.0694], ["N", 0.1667, 0.8333, 0.0694], ["N", 0.0, 0.0, 0.0694], ["N", 0.1667, 0.3333, 0.0694], ["N", 0.3333, 0.6667, 0.0694], ["N", 0.3333, 0.1667, 0.0694], ["N", 0.5, 0.5, 0.0694], ["N", 0.6667, 0.8333, 0.0694], ["N", 0.5, 0.0, 0.0694], ["N", 0.6667, 0.3333, 0.0694], ["N", 0.8333, 0.6667, 0.0694], ["N", 0.8333, 0.1667, 0.0694], ["Ga", 0.0, 0.5, 0.1114], ["Ga", 0.1667, 0.8333, 0.1114], ["Ga", 0.0, 0.0, 0.1114], ["Ga", 0.1667, 0.3333, 0.1114], ["Ga", 0.3333, 0.6667, 0.1114], ["Ga", 0.3333, 0.1667, 0.1114], ["Ga", 0.5, 0.5, 0.1114], ["Ga", 0.6667, 0.8333, 0.1114], ["Ga", 0.5, 0.0, 0.1114], ["Ga", 0.6667, 0.3333, 0.1114], ["Ga", 0.8333, 0.6667, 0.1114], ["Ga", 0.8333, 0.1667, 0.1114], ["N", 0.1667, 0.6667, 0.1252], ["N", 0.3333, 1.0, 0.1252], ["N", 0.1667, 0.1667, 0.1252], ["N", 0.3333, 0.5, 0.1252], ["N", 0.5, 0.8333, 0.1252], ["N", 0.5, 0.3333, 0.1252], ["N", 0.6667, 0.6667, 0.1252], ["N", 0.8333, 1.0, 0.1252], ["N", 0.6667, 0.1667, 0.1252], ["N", 0.8333, 0.5, 0.1252], ["N", 0.0, 0.8333, 0.1252], ["N", 1.0, 0.3333, 0.1252], ["Ga", 0.1667, 0.6667, 0.1671], ["Ga", 0.3333, 1.0, 0.1671], ["Ga", 0.1667, 0.1667, 0.1671], ["Ga", 0.3333, 0.5, 0.1671], ["Ga", 0.5, 0.8333, 0.1671], ["Ga", 0.5, 0.3333, 0.1671], ["Ga", 0.6667, 0.6667, 0.1671], ["Ga", 0.8333, 1.0, 0.1671], ["Ga", 0.6667, 0.1667, 0.1671], ["Ga", 0.8333, 0.5, 0.1671], ["Ga", 0.0, 0.8333, 0.1671], ["Ga", 1.0, 0.3333, 0.1671], ["N", 0.0, 0.5, 0.1809], ["N", 0.1667, 0.8333, 0.1809], ["N", 0.0, 0.0, 0.1809], ["N", 0.1667, 0.3333, 0.1809], ["N", 0.3333, 0.6667, 0.1809], ["N", 0.3333, 0.1667, 0.1809], ["N", 0.5, 0.5, 0.1809], ["N", 0.6667, 0.8333, 0.1809], ["N", 0.5, 0.0, 0.1809], ["N", 0.6667, 0.3333, 0.1809], ["N", 0.8333, 0.6667, 0.1809], ["N", 0.8333, 0.1667, 0.1809], ["Ga", 0.0, 0.5, 0.2228], ["Ga", 0.1667, 0.8333, 0.2228], ["Ga", 0.0, 0.0, 0.2228], ["Ga", 0.1667, 0.3333, 0.2228], ["Ga", 0.3333, 0.6667, 0.2228], ["Ga", 0.3333, 0.1667, 0.2228], ["Ga", 0.5, 0.5, 0.2228], ["Ga", 0.6667, 0.8333, 0.2228], ["Ga", 0.5, 0.0, 0.2228], ["Ga", 0.6667, 0.3333, 0.2228], ["Ga", 0.8333, 0.6667, 0.2228], ["Ga", 0.8333, 0.1667, 0.2228], ["N", 0.1667, 0.6667, 0.2366], ["N", 0.3333, 1.0, 0.2366], ["N", 0.1667, 0.1667, 0.2366], ["N", 0.3333, 0.5, 0.2366], ["N", 0.5, 0.8333, 0.2366], ["N", 0.5, 0.3333, 0.2366], ["N", 0.6667, 0.6667, 0.2366], ["N", 0.8333, 1.0, 0.2366], ["N", 0.6667, 0.1667, 0.2366], ["N", 0.8333, 0.5, 0.2366], ["N", 0.0, 0.8333, 0.2366], ["N", 1.0, 0.3333, 0.2366], ["H", 0.3333, 1.0, 0.2585], ["H", 0.1667, 0.1667, 0.2585], ["H", 0.3333, 0.5, 0.2585], ["H", 0.5, 0.8333, 0.2585], ["H", 0.6667, 0.6667, 0.2585], ["H", 0.6667, 0.1667, 0.2585], ["H", 0.8333, 0.5, 0.2585], ["H", 0.0, 0.8333, 0.2585], ["H", 1.0, 0.3333, 0.2585], ["O", 0.8309, 0.3951, 0.8705], ["O", 0.1175, 0.6891, 0.7256], ["O", 0.0672, 0.2358, 0.7443], ["O", 0.0409, 0.4965, 0.639], ["Si", 0.0162, 0.6202, 0.6551], ["O", 0.3294, 0.9662, 0.8702], ["N", 0.0541, 0.5801, 0.7844], ["O", 0.5699, 0.8726, 0.7976], ["Nb", 0.2079, 0.3339, 0.7701], ["O", 0.3699, 0.8821, 0.6999], ["N", 0.3321, 0.6627, 0.8111], ["O", 0.2315, 0.1378, 0.9227], ["O", 0.259, 0.9223, 0.9277], ["O", 0.3578, 0.2544, 0.7005], ["Si", 0.3971, 0.05, 0.8409], ["Si", 0.4964, 0.9969, 0.6797], ["Si", 0.6916, 0.6006, 0.7625], ["Si", 0.7346, 0.473, 0.6688], ["Si", 0.6142, 0.3069, 0.7589], ["Si", 0.9601, 0.9854, 0.8191], ["Si", 0.6415, 0.6717, 0.6557], ["O", 0.287, 0.0852, 0.8259], ["Si", 0.6769, 0.9774, 0.7275], ["O", 0.2076, 0.8631, 0.769], ["Si", 0.3743, 0.5868, 0.6743], ["O", 0.8295, 0.618, 0.7804], ["O", 0.4238, 0.4329, 0.9652], ["N", 0.8008, 0.9431, 0.712], ["O", 0.2811, 0.2434, 0.8692], ["N", 0.4134, 0.6782, 0.9582], ["O", 0.1362, 0.3971, 0.7993], ["O", 0.5584, 0.2135, 0.7883], ["O", 0.9236, 0.8895, 0.8471], ["Si", 0.235, 0.7276, 0.7002], ["O", 0.295, 0.4622, 0.9199], ["Si", 0.6612, 0.7512, 0.7149], ["O", 0.5224, 0.8331, 0.8553], ["O", 0.1117, 0.1309, 0.6803], ["O", 0.5666, 0.6002, 0.923], ["Si", 0.8718, 0.4985, 0.7842], ["O", 0.0869, 0.1443, 0.8264], ["O", 0.7242, 0.0644, 0.7584], ["Nb", 0.1543, 0.999, 0.7663], ["O", 0.0735, 0.4437, 0.8935], ["O", 0.0213, 0.0027, 0.9589], ["Si", 0.8658, 0.8647, 0.8799], ["O", 0.41, 0.9405, 0.8209], ["N", 0.0712, 0.9899, 0.7328], ["N", 0.0455, 0.6736, 0.8849], ["O", 0.0143, 0.9231, 0.7944], ["O", 0.5242, 0.2018, 0.7336], ["O", 0.6448, 0.0822, 0.8788], ["O", 0.6691, 0.3542, 0.9637], ["Si", 0.9966, 0.5108, 0.8714], ["Si", 0.1555, 0.5495, 0.8102], ["O", 0.3863, 0.1358, 0.9647], ["Si", 0.392, 0.4081, 0.8607], ["O", 0.0768, 0.5269, 0.8409], ["O", 0.7934, 0.406, 0.8136], ["O", 0.5506, 0.867, 0.9133], ["Nb", 0.9738, 0.2983, 0.9396], ["Si", 0.4991, 0.2469, 0.7017], ["O", 0.9925, 0.9375, 0.9025], ["N", 0.5525, 0.6799, 0.6852], ["O", 0.7254, 0.4741, 0.915], ["O", 0.2828, 0.6116, 0.6991], ["Nb", 0.462, 0.6902, 0.7697], ["O", 0.7566, 0.6289, 0.6651], ["O", 0.6295, 0.0412, 0.7019], ["O", 0.8147, 0.1877, 0.64], ["Si", 0.1615, 0.7045, 0.759], ["O", 0.7886, 0.2646, 0.9202], ["Si", 0.4488, 0.8179, 0.8242], ["O", 0.1235, 0.3806, 0.9644], ["Si", 0.3485, 0.098, 0.932], ["Nb", 0.9755, 0.3095, 0.658], ["O", 0.4899, 0.1772, 0.9113], ["Si", 0.0639, 0.0609, 0.9269], ["Si", 0.4242, 0.5435, 0.9429], ["O", 0.7693, 0.9358, 0.8811], ["O", 0.3191, 0.2192, 0.6423], ["Si", 0.5392, 0.8471, 0.9483], ["O", 0.6861, 0.3794, 0.6405], ["O", 0.4829, 0.1348, 0.6783], ["O", 0.325, 0.5067, 0.8662], ["O", 0.5223, 0.5376, 0.6387], ["O", 0.4966, 0.9573, 0.9609], ["N", 0.5675, 0.8064, 0.738], ["O", 0.307, 0.7074, 0.757], ["Si", 0.2476, 0.2018, 0.8352], ["O", 0.0155, 0.176, 0.9192], ["O", 0.6348, 0.3959, 0.6956], ["Si", 0.7164, 0.0239, 0.7921], ["O", 0.7734, 0.6992, 0.8856], ["O", 0.5042, 0.9584, 0.6467], ["O", 0.1548, 0.7267, 0.6715], ["O", 0.296, 0.6876, 0.8971], ["O", 0.5525, 0.2003, 0.8436], ["O", 0.7195, 0.139, 0.8137], ["Si", 0.6616, 0.2475, 0.8153], ["Si", 0.2472, 0.5228, 0.8941], ["N", 0.9927, 0.712, 0.63], ["O", 0.9406, 0.4735, 0.9555], ["O", 0.3531, 0.4939, 0.7558], ["O", 0.6855, 0.8716, 0.9615], ["O", 0.3483, 0.6453, 0.6444], ["O", 0.7203, 0.8185, 0.6387], ["O", 0.294, 0.415, 0.6747], ["O", 0.261, 0.1979, 0.7758], ["O", 0.366, 0.3642, 0.8257], ["O", 0.8371, 0.9989, 0.8042], ["Nb", 0.6715, 0.2526, 0.8934], ["O", 0.7867, 0.379, 0.7591], ["Si", 0.6527, 0.5617, 0.9008], ["Si", 0.2735, 0.259, 0.6718], ["Si", 0.7954, 0.487, 0.9488], ["O", 0.6041, 0.6525, 0.7832], ["O", 0.5437, 0.462, 0.8753], ["O", 0.8547, 0.1735, 0.9645], ["Si", 0.6194, 0.9248, 0.8826], ["Nb", 0.2226, 0.8082, 0.8948], ["O", 0.0958, 0.2763, 0.6374], ["Nb", 0.9944, 0.0911, 0.7123], ["N", 0.7312, 0.6701, 0.7306], ["O", 0.9611, 0.2487, 0.6949], ["O", 0.8328, 0.6388, 0.9605], ["O", 0.5802, 0.4311, 0.7616], ["O", 0.8942, 0.5084, 0.6769]]}, "structure_after_r2scan": {"lattice_angstrom": [[9.567, 5.524, 0.0], [-9.567, 5.524, 0.0], [0.0, 0.0, 46.619]], "sites_fractional": [["Ga", 0.0041, 0.5038, 0.5986], ["Ga", 0.1468, 0.8207, 0.6037], ["Ga", 0.9988, 0.003, 0.5941], ["Ga", 0.1638, 0.3315, 0.6], ["Ga", 0.3379, 0.662, 0.6054], ["Ga", 0.3322, 0.1707, 0.6053], ["Ga", 0.5044, 0.5012, 0.6008], ["Ga", 0.6713, 0.8299, 0.6015], ["Ga", 0.4971, 0.9918, 0.6073], ["Ga", 0.6684, 0.3385, 0.6025], ["Ga", 0.8504, 0.6722, 0.6019], ["Ga", 0.8266, 0.1678, 0.5999], ["N", 0.1763, 0.6693, 0.5884], ["N", 0.3272, 0.9954, 0.5937], ["N", 0.1687, 0.1679, 0.5875], ["N", 0.3327, 0.4967, 0.5883], ["N", 0.5022, 0.8307, 0.59], ["N", 0.4982, 0.3305, 0.5887], ["N", 0.6767, 0.6656, 0.5873], ["N", 0.8315, 0.0038, 0.5876], ["N", 0.6563, 0.1631, 0.5896], ["N", 0.8349, 0.4979, 0.5866], ["N", 0.0013, 0.8428, 0.5841], ["N", 0.997, 0.332, 0.5867], ["Ga", 0.1695, 0.6679, 0.5467], ["Ga", 0.3325, 0.9992, 0.5488], ["Ga", 0.1691, 0.1682, 0.5454], ["Ga", 0.3336, 0.5008, 0.5465], ["Ga", 0.4994, 0.833, 0.5476], ["Ga", 0.4999, 0.3329, 0.5468], ["Ga", 0.6688, 0.6664, 0.5462], ["Ga", 0.8314, 0.0, 0.5452], ["Ga", 0.6634, 0.166, 0.5471], ["Ga", 0.8328, 0.4996, 0.5457], ["Ga", 0.0, 0.8327, 0.544], ["Ga", 0.9995, 0.3334, 0.5454], ["N", 0.0, 0.5, 0.5324], ["N", 0.1667, 0.8333, 0.5324], ["N", 0.0, 0.0, 0.5324], ["N", 0.1667, 0.3333, 0.5324], ["N", 0.3333, 0.6667, 0.5324], ["N", 0.3333, 0.1667, 0.5324], ["N", 0.5, 0.5, 0.5324], ["N", 0.6667, 0.8333, 0.5324], ["N", 0.5, 0.0, 0.5324], ["N", 0.6667, 0.3333, 0.5324], ["N", 0.8333, 0.6667, 0.5324], ["N", 0.8333, 0.1667, 0.5324], ["Ga", 0.0, 0.5, 0.4904], ["Ga", 0.1667, 0.8333, 0.4904], ["Ga", 0.0, 0.0, 0.4904], ["Ga", 0.1667, 0.3333, 0.4904], ["Ga", 0.3333, 0.6667, 0.4904], ["Ga", 0.3333, 0.1667, 0.4904], ["Ga", 0.5, 0.5, 0.4904], ["Ga", 0.6667, 0.8333, 0.4904], ["Ga", 0.5, 0.0, 0.4904], ["Ga", 0.6667, 0.3333, 0.4904], ["Ga", 0.8333, 0.6667, 0.4904], ["Ga", 0.8333, 0.1667, 0.4904], ["N", 0.1667, 0.6667, 0.4767], ["N", 0.3333, 1.0, 0.4767], ["N", 0.1667, 0.1667, 0.4767], ["N", 0.3333, 0.5, 0.4767], ["N", 0.5, 0.8333, 0.4767], ["N", 0.5, 0.3333, 0.4767], ["N", 0.6667, 0.6667, 0.4767], ["N", 0.8333, 1.0, 0.4767], ["N", 0.6667, 0.1667, 0.4767], ["N", 0.8333, 0.5, 0.4767], ["N", 0.0, 0.8333, 0.4767], ["N", 1.0, 0.3333, 0.4767], ["Ga", 0.1667, 0.6667, 0.4347], ["Ga", 0.3333, 1.0, 0.4347], ["Ga", 0.1667, 0.1667, 0.4347], ["Ga", 0.3333, 0.5, 0.4347], ["Ga", 0.5, 0.8333, 0.4347], ["Ga", 0.5, 0.3333, 0.4347], ["Ga", 0.6667, 0.6667, 0.4347], ["Ga", 0.8333, 1.0, 0.4347], ["Ga", 0.6667, 0.1667, 0.4347], ["Ga", 0.8333, 0.5, 0.4347], ["Ga", 0.0, 0.8333, 0.4347], ["Ga", 1.0, 0.3333, 0.4347], ["N", 0.0, 0.5, 0.421], ["N", 0.1667, 0.8333, 0.421], ["N", 0.0, 0.0, 0.421], ["N", 0.1667, 0.3333, 0.421], ["N", 0.3333, 0.6667, 0.421], ["N", 0.3333, 0.1667, 0.421], ["N", 0.5, 0.5, 0.421], ["N", 0.6667, 0.8333, 0.421], ["N", 0.5, 0.0, 0.421], ["N", 0.6667, 0.3333, 0.421], ["N", 0.8333, 0.6667, 0.421], ["N", 0.8333, 0.1667, 0.421], ["Ga", 0.0, 0.5, 0.379], ["Ga", 0.1667, 0.8333, 0.379], ["Ga", 0.0, 0.0, 0.379], ["Ga", 0.1667, 0.3333, 0.379], ["Ga", 0.3333, 0.6667, 0.379], ["Ga", 0.3333, 0.1667, 0.379], ["Ga", 0.5, 0.5, 0.379], ["Ga", 0.6667, 0.8333, 0.379], ["Ga", 0.5, 0.0, 0.379], ["Ga", 0.6667, 0.3333, 0.379], ["Ga", 0.8333, 0.6667, 0.379], ["Ga", 0.8333, 0.1667, 0.379], ["N", 0.1667, 0.6667, 0.3653], ["N", 0.3333, 1.0, 0.3653], ["N", 0.1667, 0.1667, 0.3653], ["N", 0.3333, 0.5, 0.3653], ["N", 0.5, 0.8333, 0.3653], ["N", 0.5, 0.3333, 0.3653], ["N", 0.6667, 0.6667, 0.3653], ["N", 0.8333, 1.0, 0.3653], ["N", 0.6667, 0.1667, 0.3653], ["N", 0.8333, 0.5, 0.3653], ["N", 0.0, 0.8333, 0.3653], ["N", 1.0, 0.3333, 0.3653], ["H", 0.3333, 1.0, 0.3434], ["H", 0.1667, 0.1667, 0.3434], ["H", 0.3333, 0.5, 0.3434], ["H", 0.5, 0.8333, 0.3434], ["H", 0.6667, 0.6667, 0.3434], ["H", 0.6667, 0.1667, 0.3434], ["H", 0.8333, 0.5, 0.3434], ["H", 0.0, 0.8333, 0.3434], ["H", 1.0, 0.3333, 0.3434], ["Ga", 0.9942, 0.4971, 0.9978], ["Ga", 0.1672, 0.8338, 0.0054], ["Ga", 0.0036, 0.0062, 0.9974], ["Ga", 0.1662, 0.3427, 0.001], ["Ga", 0.3471, 0.6698, 0.9967], ["Ga", 0.338, 0.1699, 0.9996], ["Ga", 0.4942, 0.4943, 0.0011], ["Ga", 0.6706, 0.8379, 0.9998], ["Ga", 0.499, 0.9985, 0.9991], ["Ga", 0.6638, 0.3333, 0.0015], ["Ga", 0.8316, 0.6661, 0.9996], ["Ga", 0.8316, 0.1649, 0.0033], ["N", 0.1689, 0.6644, 0.0099], ["N", 0.3331, 0.9989, 0.0144], ["N", 0.1701, 0.1731, 0.0119], ["N", 0.3321, 0.5038, 0.0149], ["N", 0.5024, 0.8351, 0.0147], ["N", 0.4992, 0.3328, 0.0153], ["N", 0.6649, 0.6661, 0.0126], ["N", 0.8394, 0.0012, 0.0143], ["N", 0.6634, 0.1654, 0.0138], ["N", 0.8356, 0.5026, 0.0145], ["N", 0.9999, 0.8364, 0.0126], ["N", 0.9961, 0.3364, 0.0152], ["Ga", 0.1674, 0.6641, 0.0549], ["Ga", 0.3352, 0.0012, 0.0562], ["Ga", 0.1673, 0.1678, 0.0547], ["Ga", 0.3333, 0.5011, 0.0559], ["Ga", 0.5001, 0.8333, 0.0554], ["Ga", 0.4999, 0.3335, 0.0562], ["Ga", 0.666, 0.6666, 0.055], ["Ga", 0.8341, 0.9994, 0.0558], ["Ga", 0.6655, 0.1662, 0.0557], ["Ga", 0.8341, 0.5003, 0.0557], ["Ga", 0.9984, 0.8339, 0.0556], ["Ga", 0.9996, 0.3342, 0.0562], ["N", 0.0, 0.5, 0.0694], ["N", 0.1667, 0.8333, 0.0694], ["N", 0.0, 0.0, 0.0694], ["N", 0.1667, 0.3333, 0.0694], ["N", 0.3333, 0.6667, 0.0694], ["N", 0.3333, 0.1667, 0.0694], ["N", 0.5, 0.5, 0.0694], ["N", 0.6667, 0.8333, 0.0694], ["N", 0.5, 0.0, 0.0694], ["N", 0.6667, 0.3333, 0.0694], ["N", 0.8333, 0.6667, 0.0694], ["N", 0.8333, 0.1667, 0.0694], ["Ga", 0.0, 0.5, 0.1114], ["Ga", 0.1667, 0.8333, 0.1114], ["Ga", 0.0, 0.0, 0.1114], ["Ga", 0.1667, 0.3333, 0.1114], ["Ga", 0.3333, 0.6667, 0.1114], ["Ga", 0.3333, 0.1667, 0.1114], ["Ga", 0.5, 0.5, 0.1114], ["Ga", 0.6667, 0.8333, 0.1114], ["Ga", 0.5, 0.0, 0.1114], ["Ga", 0.6667, 0.3333, 0.1114], ["Ga", 0.8333, 0.6667, 0.1114], ["Ga", 0.8333, 0.1667, 0.1114], ["N", 0.1667, 0.6667, 0.1252], ["N", 0.3333, 1.0, 0.1252], ["N", 0.1667, 0.1667, 0.1252], ["N", 0.3333, 0.5, 0.1252], ["N", 0.5, 0.8333, 0.1252], ["N", 0.5, 0.3333, 0.1252], ["N", 0.6667, 0.6667, 0.1252], ["N", 0.8333, 1.0, 0.1252], ["N", 0.6667, 0.1667, 0.1252], ["N", 0.8333, 0.5, 0.1252], ["N", 0.0, 0.8333, 0.1252], ["N", 1.0, 0.3333, 0.1252], ["Ga", 0.1667, 0.6667, 0.1671], ["Ga", 0.3333, 1.0, 0.1671], ["Ga", 0.1667, 0.1667, 0.1671], ["Ga", 0.3333, 0.5, 0.1671], ["Ga", 0.5, 0.8333, 0.1671], ["Ga", 0.5, 0.3333, 0.1671], ["Ga", 0.6667, 0.6667, 0.1671], ["Ga", 0.8333, 1.0, 0.1671], ["Ga", 0.6667, 0.1667, 0.1671], ["Ga", 0.8333, 0.5, 0.1671], ["Ga", 0.0, 0.8333, 0.1671], ["Ga", 1.0, 0.3333, 0.1671], ["N", 0.0, 0.5, 0.1809], ["N", 0.1667, 0.8333, 0.1809], ["N", 0.0, 0.0, 0.1809], ["N", 0.1667, 0.3333, 0.1809], ["N", 0.3333, 0.6667, 0.1809], ["N", 0.3333, 0.1667, 0.1809], ["N", 0.5, 0.5, 0.1809], ["N", 0.6667, 0.8333, 0.1809], ["N", 0.5, 0.0, 0.1809], ["N", 0.6667, 0.3333, 0.1809], ["N", 0.8333, 0.6667, 0.1809], ["N", 0.8333, 0.1667, 0.1809], ["Ga", 0.0, 0.5, 0.2228], ["Ga", 0.1667, 0.8333, 0.2228], ["Ga", 0.0, 0.0, 0.2228], ["Ga", 0.1667, 0.3333, 0.2228], ["Ga", 0.3333, 0.6667, 0.2228], ["Ga", 0.3333, 0.1667, 0.2228], ["Ga", 0.5, 0.5, 0.2228], ["Ga", 0.6667, 0.8333, 0.2228], ["Ga", 0.5, 0.0, 0.2228], ["Ga", 0.6667, 0.3333, 0.2228], ["Ga", 0.8333, 0.6667, 0.2228], ["Ga", 0.8333, 0.1667, 0.2228], ["N", 0.1667, 0.6667, 0.2366], ["N", 0.3333, 1.0, 0.2366], ["N", 0.1667, 0.1667, 0.2366], ["N", 0.3333, 0.5, 0.2366], ["N", 0.5, 0.8333, 0.2366], ["N", 0.5, 0.3333, 0.2366], ["N", 0.6667, 0.6667, 0.2366], ["N", 0.8333, 1.0, 0.2366], ["N", 0.6667, 0.1667, 0.2366], ["N", 0.8333, 0.5, 0.2366], ["N", 0.0, 0.8333, 0.2366], ["N", 1.0, 0.3333, 0.2366], ["H", 0.3333, 1.0, 0.2585], ["H", 0.1667, 0.1667, 0.2585], ["H", 0.3333, 0.5, 0.2585], ["H", 0.5, 0.8333, 0.2585], ["H", 0.6667, 0.6667, 0.2585], ["H", 0.6667, 0.1667, 0.2585], ["H", 0.8333, 0.5, 0.2585], ["H", 0.0, 0.8333, 0.2585], ["H", 1.0, 0.3333, 0.2585], ["O", 0.836, 0.4099, 0.87], ["O", 0.1209, 0.695, 0.7247], ["O", 0.0649, 0.2432, 0.7443], ["O", 0.0305, 0.4922, 0.6393], ["Si", 0.0146, 0.6218, 0.6554], ["O", 0.3388, 0.9746, 0.8691], ["N", 0.062, 0.5897, 0.7835], ["O", 0.5802, 0.8779, 0.7979], ["Nb", 0.2069, 0.3385, 0.7699], ["O", 0.3716, 0.8846, 0.6989], ["N", 0.3396, 0.674, 0.8105], ["O", 0.2367, 0.1509, 0.9223], ["O", 0.2647, 0.9357, 0.9271], ["O", 0.3545, 0.2421, 0.7006], ["Si", 0.4075, 0.0609, 0.8401], ["Si", 0.5003, 0.998, 0.679], ["Si", 0.6962, 0.603, 0.7615], ["Si", 0.7356, 0.4789, 0.6687], ["Si", 0.6243, 0.312, 0.7579], ["Si", 0.9692, 0.9936, 0.8187], ["Si", 0.6415, 0.6758, 0.6554], ["O", 0.2978, 0.0972, 0.8253], ["Si", 0.679, 0.9798, 0.7276], ["O", 0.2195, 0.8728, 0.7675], ["Si", 0.3759, 0.5862, 0.6743], ["O", 0.8331, 0.622, 0.7799], ["O", 0.4271, 0.442, 0.9646], ["N", 0.8028, 0.9466, 0.712], ["O", 0.2882, 0.2528, 0.8689], ["N", 0.4142, 0.6856, 0.9579], ["O", 0.1419, 0.406, 0.7997], ["O", 0.5703, 0.2181, 0.7871], ["O", 0.924, 0.899, 0.847], ["Si", 0.2374, 0.7295, 0.6995], ["O", 0.2958, 0.4705, 0.9196], ["Si", 0.6637, 0.7541, 0.7149], ["O", 0.5287, 0.8447, 0.8553], ["O", 0.1105, 0.1324, 0.6805], ["O", 0.5674, 0.6092, 0.9224], ["Si", 0.8797, 0.5059, 0.7832], ["O", 0.0945, 0.1527, 0.8264], ["O", 0.7274, 0.0699, 0.758], ["Nb", 0.1628, 0.0061, 0.7666], ["O", 0.0777, 0.4549, 0.8926], ["O", 0.0258, 0.0126, 0.9587], ["Si", 0.8698, 0.8772, 0.8799], ["O", 0.4216, 0.9531, 0.8196], ["N", 0.0722, 0.9953, 0.7339], ["N", 0.0544, 0.6885, 0.8837], ["O", 0.0283, 0.928, 0.7957], ["O", 0.5349, 0.2056, 0.7325], ["O", 0.649, 0.0942, 0.879], ["O", 0.6724, 0.363, 0.9634], ["Si", 0.0029, 0.5246, 0.8708], ["Si", 0.1616, 0.5596, 0.8097], ["O", 0.3894, 0.1461, 0.9644], ["Si", 0.3978, 0.4177, 0.8606], ["O", 0.0821, 0.5386, 0.8402], ["O", 0.8042, 0.4112, 0.8125], ["O", 0.5531, 0.877, 0.9132], ["Nb", 0.9773, 0.3091, 0.9397], ["Si", 0.5022, 0.2472, 0.7011], ["O", 0.9973, 0.9511, 0.9023], ["N", 0.5537, 0.6837, 0.685], ["O", 0.7301, 0.4864, 0.915], ["O", 0.2824, 0.6115, 0.6985], ["Nb", 0.4647, 0.6923, 0.7701], ["O", 0.7578, 0.6341, 0.6642], ["O", 0.6315, 0.0403, 0.7013], ["O", 0.8183, 0.1809, 0.6399], ["Si", 0.1692, 0.7123, 0.758], ["O", 0.7963, 0.2793, 0.9196], ["Si", 0.4577, 0.8289, 0.8239], ["O", 0.127, 0.392, 0.9647], ["Si", 0.3535, 0.1102, 0.9316], ["Nb", 0.9758, 0.3078, 0.6582], ["O", 0.4952, 0.1915, 0.9109], ["Si", 0.0692, 0.0729, 0.9269], ["Si", 0.4255, 0.5516, 0.9424], ["O", 0.7741, 0.9491, 0.8813], ["O", 0.3194, 0.2179, 0.6425], ["Si", 0.5407, 0.8544, 0.9482], ["O", 0.6933, 0.3844, 0.6404], ["O", 0.4934, 0.1398, 0.6772], ["O", 0.3296, 0.5156, 0.8659], ["O", 0.523, 0.5409, 0.6385], ["O", 0.4992, 0.9651, 0.9609], ["N", 0.5713, 0.8094, 0.7383], ["O", 0.3115, 0.7097, 0.7557], ["Si", 0.2564, 0.2124, 0.8347], ["O", 0.0216, 0.1889, 0.9194], ["O", 0.629, 0.4011, 0.6945], ["Si", 0.7248, 0.0293, 0.7916], ["O", 0.7774, 0.712, 0.8858], ["O", 0.5049, 0.9571, 0.6461], ["O", 0.158, 0.7258, 0.6704], ["O", 0.3017, 0.6978, 0.8965], ["O", 0.5627, 0.2107, 0.8426], ["O", 0.7289, 0.1438, 0.8136], ["Si", 0.6722, 0.2536, 0.8144], ["Si", 0.2507, 0.5327, 0.8935], ["N", 0.9931, 0.7137, 0.6299], ["O", 0.9436, 0.4829, 0.9553], ["O", 0.3552, 0.4959, 0.7557], ["O", 0.686, 0.8766, 0.9615], ["O", 0.3441, 0.6387, 0.6441], ["O", 0.7199, 0.8221, 0.6383], ["O", 0.3021, 0.415, 0.676], ["O", 0.2628, 0.2058, 0.7765], ["O", 0.3746, 0.3755, 0.8257], ["O", 0.8509, 0.0077, 0.8015], ["Nb", 0.6774, 0.2659, 0.8929], ["O", 0.7967, 0.387, 0.7578], ["Si", 0.6571, 0.5733, 0.9006], ["Si", 0.2735, 0.2564, 0.6722], ["Si", 0.7985, 0.4964, 0.9487], ["O", 0.6061, 0.6527, 0.7821], ["O", 0.5506, 0.4729, 0.8749], ["O", 0.857, 0.1822, 0.9642], ["Si", 0.6238, 0.9367, 0.8827], ["Nb", 0.2303, 0.8204, 0.8944], ["O", 0.1047, 0.2851, 0.638], ["Nb", 0.9957, 0.0942, 0.7129], ["N", 0.7358, 0.6742, 0.7299], ["O", 0.9601, 0.2507, 0.6951], ["O", 0.835, 0.6474, 0.9606], ["O", 0.5863, 0.4331, 0.7604], ["O", 0.894, 0.5168, 0.678]]}, "definitions": "The barrier for holes is the channel's valence edge less the insulator's, and that for electrons is the insulator's conduction edge less the channel's. By our own rule, the glass's valence edge passes over one filled level for every 20 anions, which in oxides usually puts it 0.2 to 0.7 eV under the highest, and with nitrogen can put it further. Its conduction edge passes over up to as many empty levels that are spread over fewer than ten atoms.", "run_times": ["r²SCAN and HSE06 on the channel's crystal (4 atoms): 11 s on 16 vCPUs (Intel Xeon).", "melt, quench and vibrations of the glass with PET-MAD, 6 runs (120 atoms): 1,281 to 1,448 s each on 4 vCPUs (Intel Xeon).", "r²SCAN relaxation of the glass in the DFT code, 6 runs (120 atoms): 197 to 695 s each on 16 vCPUs (AMD EPYC, Intel Xeon).", "levels of the glass in the DFT code, once with HSE06 and twice with dielectric-dependent PBE0, 6 runs (120 atoms): 261 to 996 s each on 16 vCPUs (AMD EPYC, Intel Xeon).", "melt and quench of the insulator on the channel with PET-MAD, 10 runs (296 atoms): 932 to 1,786 s each on 16 vCPUs (AMD EPYC, Intel Xeon).", "r²SCAN relaxation of the stack in the DFT code, 10 runs (386 atoms): 459 to 1,444 s each on 16 vCPUs (AMD EPYC, Intel Xeon)."]}